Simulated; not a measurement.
{"formula": "LaNi9Ge4", "space_group": "I4/mcm", "property": "electric field gradients and quadrupole couplings", "method": {"name": "r²SCAN", "program": "our DFT code", "known_error": "In our tests on 74 crystals, 83 quadrupole couplings of various elements lay typically 10% from the measured ones, and within 25% four times in five, though small ones can be far off."}, "notes": ["The gradients are for atoms at rest. Vzz is the tensor's principal value of largest size. A coupling is the size of eQVzz/h, for the isotope's tabulated quadrupole moment Q (Stone, IAEA, INDC(NDS)-0833, 2021). A site's number counts its element's sites in the structure's order."], "caution": "Some of these results are doubtful; see the notes after them.", "structure": {"cell": {"a": 7.924, "c": 11.67}, "sites": [["La", "4a", 0, 0, 0.25], ["Ni", "4d", 0, 0.5, 0], ["Ni", "16k", 0.0668, 0.2055, 0], ["Ni", "16l", 0.1238, 0.6238, 0.3185], ["Ge", "16l", 0.1737, 0.6737, 0.121]], "relaxed_in": "r²SCAN", "starting_structure": "a calculated one from the Materials Project"}, "values": {"sites": {"La": {"Vzz_1e21_V_per_m2": 0.44, "asymmetry": 0.0, "Vzz_axis": "along c", "isotope": "139La", "quadrupole_coupling_size_MHz": 2.2, "highest_NQR_line_MHz": 0.472}, "Ni1": {"Vzz_1e21_V_per_m2": 3.42, "asymmetry": 0.19, "isotope": "61Ni", "quadrupole_coupling_size_MHz": 13.4, "highest_NQR_line_MHz": 6.75}, "Ni2": {"Vzz_1e21_V_per_m2": -2.41, "asymmetry": 0.59, "isotope": "61Ni", "quadrupole_coupling_size_MHz": 9.43, "highest_NQR_line_MHz": 4.98}, "Ni3": {"Vzz_1e21_V_per_m2": 1.58, "asymmetry": 0.74, "isotope": "61Ni", "quadrupole_coupling_size_MHz": 6.18, "highest_NQR_line_MHz": 3.36}, "Ge": {"Vzz_1e21_V_per_m2": -4.72, "asymmetry": 0.23, "isotope": "73Ge", "quadrupole_coupling_size_MHz": 22.4, "highest_NQR_line_MHz": 3.71}}}, "ground_state": {"method": "r²SCAN", "program": "our DFT code", "energy_above_hull_meV_per_atom": 12, "magnetic_order": "none"}, "notes_on_the_results": {"notes": ["The gradient at Ni1, Ni2 and Ni3 is less sure than the known error says. In our repeats of gradients over 0.3 × 10²¹ V/m² that passed our other checks, our DFT code's and VASP's sizes differed by over a quarter at 17 of 48 sites of Ni and 12 of 44 of Ir, against 4% of all others.", "At Ni1, Ni2, Ni3 and Ge, a coarser mesh of k-points may change the gradient by up to a quarter, or by 0.04 × 10²¹ V/m² where it is small."]}, "run_times": {"this_property": ["Our DFT code, r²SCAN single point with electric field gradients, 2 runs (28 atoms): 39 s (144 k-points) and 49 s (7×7×7 k-mesh) on 16 vCPUs (Intel Xeon)."]}}